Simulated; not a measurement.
{"material": "amorphous SiO₂/largely crystalline HfO₂ with an oxide layer of 75% Ta and 25% Zr", "family": "dipole layers between amorphous silica and largely crystalline hafnia", "design": {"dopant": "Zr", "codopant": "Ta", "share": 75}, "added_cations_1e14_per_cm2": {"Ta": 5.44, "Zr": 1.81}, "method": "Learned potentials made this structure. NEP89 quenched the two films, and PET-MAD relaxed them, and then, with every mass set to 25 u, melted the middle of the stack at 5000 K, held it at 3200 K for 4.5 ps, cooled it to 1400 K in 9 ps and then to 100 K, and relaxed it. r²SCAN at 500 eV (PAW, Γ point, dipole correction) then relaxed it for up to 12 steps, towards 0.12 eV/Å. Atoms tagged 0 stayed where the potentials put them, and those tagged 2 moved as one body. The undoped stacks' and crystalline oxides' values were calculated beforehand in the DFT code, with the same PAW files. A threshold shift is the vacuum step of a blank, which is the same stack with a layer of HfO₂, less this stack's.", "check_against_measurements": "This method missed its check: for six elements, differences between mean shifts were 0.32 V off, where 0.25 was allowed and predicting no change gives 0.44. That supports a large change's direction, and not its size. The other quantities are unchecked. No measured shift was compared for Zr.", "limits": "There is no silicon channel, gate metal or fixed charge, and the layer was put at the interface by hand. The potentials have no explicit long-range electrostatics. PET-MAD's energies favour large dipoles more than r²SCAN's do, so it probably exaggerates differences between layers. The slab's free faces can set its gap. The melt's height is fixed by an assumed volume for each oxide, which the added thickness mostly repeats.", "note": "This is one small glass. Its step scatters from glass to glass by 0.6 to 1.2 V, depending on the layer, so only the mean of many is a prediction. A state's shares are as the DFT code divides it among the atoms, and another division would give other shares.", "zero_of_the_shifts": "The blank only adds HfO₂ to HfO₂, which should shift nothing, yet its vacuum step lies 0.26 ± 0.05 V from that of the stack with no layer, for an unknown cause. So the zero of these shifts is unsure by about that much, and those from the blank were mostly more negative than the measured ones. This layer's mean shift is negative from the blank and positive from the stack with no layer, so the calculation doesn't show which way it moves a threshold.", "threshold_shift_of_all_cells_V": {"mean": -0.092, "standard_error": 0.071, "cells": 126, "mean_from_the_stack_with_no_layer": 0.18}, "r2SCAN": {"vacuum_step_hafnia_less_silica_eV": -1.94, "slab_gap_eV": 3.577, "highest_filled_state_shares": {"Si": 0.03, "O": 0.94, "Hf": 0.01, "Ta": 0.02, "Zr": 0.01}, "lowest_empty_state_shares": {"Si": 0.01, "O": 0.39, "Hf": 0.34, "Ta": 0.25, "Zr": 0.02}, "threshold_shift_V": 1.319, "largest_force_left_eV_per_angstrom": 0.242, "dopants": {"Ta": {"effective_coordination_number": 4.81, "oxygen_bond_angstrom": 1.931, "share_of_its_oxygens_on_Si": 0.38, "share_of_its_oxygens_on_Hf": 0.35}, "Zr": {"effective_coordination_number": 4.59, "oxygen_bond_angstrom": 2.049, "share_of_its_oxygens_on_Si": 0.45, "share_of_its_oxygens_on_Hf": 0.45}}, "Si_O_Si_bridges": 41, "oxygens_on_one_Si": 14, "O_O_bonds": 0}, "structure_from_the_learned_potentials": {"cell_angstrom": [10.5, 10.5, 30.0], "elements": "Si O O Si Si O O O O Si O O O Si O Si O Si O O O O Si O Si Si Si Si O O Si O O O Si Si Si Si O O O O Si O O O Si O O O O O O O O Si O O O O O O O O O Si O Si O Si O Si O O O Hf O O Hf O Hf Hf Hf O O Hf Hf O Hf O O O Hf O Hf O O O O O Hf Hf O O Hf O Hf O O O O O O Hf Hf O O Hf O O O O O Hf O Hf O O O Hf O Hf O O O Hf Hf O O Hf O O O O O O O O O O Ta O O Ta O Ta O O O Ta O Ta Ta O O Zr O O O Zr O", "tags": "011110101110101011011100011100110011010010000101001111111101111000100001212211212121211222211211112122212211112111122122121122222212211212112121111111111111111111111111111", "positions_angstrom": [[6.169, 8.598, 8.643], [7.235, 9.673, 11.541], [9.965, 3.204, 9.788], [7.118, 7.654, 13.885], [0.392, 2.882, 13.956], [3.147, 6.063, 6.884], [3.627, 5.766, 11.073], [7.966, 6.501, 6.14], [5.475, 8.333, 10.124], [6.547, 7.316, 16.812], [5.954, 7.828, 12.77], [3.481, 0.656, 8.303], [6.499, 6.976, 15.216], [1.668, 5.991, 7.574], [6.338, 5.318, 11.271], [1.436, 3.488, 6.275], [2.155, 9.459, 13.118], [3.333, 0.044, 12.955], [7.749, 8.847, 8.834], [1.948, 2.558, 14.125], [5.04, 1.251, 10.302], [7.788, 9.074, 14.354], [9.06, 3.06, 6.62], [9.16, 4.525, 7.265], [2.323, 1.757, 8.491], [10.273, 3.96, 11.18], [7.804, 5.873, 11.72], [2.087, 6.174, 10.644], [2.502, 4.258, 5.262], [5.231, 5.897, 5.484], [8.821, 7.865, 9.518], [8.922, 4.746, 11.552], [0.892, 1.212, 9.013], [1.892, 6.64, 9.054], [5.758, 8.937, 11.618], [3.002, 1.957, 15.233], [6.396, 6.218, 6.628], [1.167, 8.196, 12.854], [6.425, 4.864, 7.565], [9.197, 1.808, 7.654], [5.558, 8.519, 17.376], [5.918, 7.503, 7.483], [6.14, 3.351, 6.988], [2.119, 2.193, 6.939], [5.834, 2.175, 8.057], [2.917, 2.732, 9.67], [3.899, 4.96, 5.911], [1.687, 7.473, 11.498], [10.445, 3.09, 5.68], [4.702, 3.563, 6.239], [1.137, 7.097, 14.04], [2.942, 1.237, 11.899], [1.047, 4.958, 10.986], [0.025, 2.871, 12.376], [10.29, 9.321, 15.332], [3.831, 2.17, 10.923], [4.508, 3.404, 11.668], [9.072, 0.851, 10.233], [7.493, 2.953, 6.105], [5.069, 5.188, 13.433], [8.106, 7.114, 10.744], [9.91, 8.868, 10.109], [0.341, 0.894, 18.89], [9.209, 6.753, 8.472], [0.376, 6.528, 6.653], [5.028, 0.92, 8.722], [10.194, 8.843, 12.605], [9.854, 1.72, 9.136], [5.696, 10.062, 8.222], [9.309, 6.097, 7.023], [1.32, 4.409, 7.634], [4.849, 4.975, 11.852], [7.315, 10.237, 22.921], [7.59, 1.189, 15.646], [2.061, 2.502, 24.686], [5.565, 3.873, 23.211], [7.366, 9.036, 19.271], [4.004, 6.691, 18.858], [3.817, 6.457, 24.314], [1.931, 8.918, 20.901], [2.064, 3.872, 23.213], [5.744, 10.247, 18.896], [9.064, 9.123, 23.214], [5.372, 1.184, 20.378], [5.567, 5.311, 24.737], [7.231, 2.289, 20.592], [0.237, 7.352, 20.598], [7.313, 7.711, 22.729], [0.317, 6.458, 24.314], [0.312, 7.71, 22.729], [9.064, 7.753, 24.687], [5.548, 8.889, 21.077], [1.876, 9.975, 19.128], [5.566, 0.062, 24.736], [1.929, 5.096, 18.791], [9.154, 1.168, 20.863], [8.934, 3.644, 20.961], [2.068, 6.385, 20.484], [2.062, 7.752, 24.689], [0.453, 3.502, 19.137], [2.064, 9.122, 23.215], [7.316, 6.458, 24.313], [3.809, 7.71, 22.73], [1.139, 4.192, 16.898], [0.315, 1.209, 24.311], [0.314, 10.236, 22.923], [0.498, 2.187, 20.623], [9.048, 6.296, 20.942], [2.369, 1.157, 20.258], [7.412, 6.107, 19.146], [0.311, 2.46, 22.727], [10.419, 6.764, 16.38], [2.051, 3.547, 21.154], [8.97, 4.814, 19.34], [7.331, 7.539, 20.656], [9.064, 0.061, 24.737], [3.808, 2.46, 22.728], [5.533, 5.156, 19.23], [0.316, 4.987, 22.924], [2.065, 0.06, 24.738], [0.05, 6.004, 18.984], [5.562, 2.503, 24.682], [3.836, 9.323, 19.108], [3.87, 7.721, 20.614], [2.067, 5.31, 24.738], [3.815, 1.209, 24.312], [9.062, 2.503, 24.683], [3.815, 4.986, 22.924], [5.562, 7.752, 24.685], [9.065, 3.874, 23.211], [0.05, 8.711, 18.913], [7.315, 1.209, 24.31], [3.814, 10.236, 22.924], [7.505, 1.046, 18.978], [2.113, 1.535, 16.556], [5.564, 9.124, 23.213], [3.828, 2.572, 20.614], [7.31, 2.462, 22.726], [5.582, 3.674, 21.085], [9.031, 10.262, 19.409], [9.066, 5.312, 24.737], [9.137, 8.874, 21.07], [7.316, 4.989, 22.921], [5.762, 5.918, 17.249], [2.271, 6.308, 17.21], [9.057, 0.626, 13.079], [2.03, 9.029, 17.293], [10.16, 1.861, 15.078], [0.08, 4.406, 14.455], [9.148, 10.262, 17.274], [7.059, 2.334, 17.094], [5.514, 6.393, 20.818], [5.538, 1.171, 17.528], [9.895, 8.434, 16.956], [4.106, 3.068, 15.557], [1.179, 5.671, 15.35], [3.752, 3.972, 19.087], [3.646, 0.665, 14.425], [6.949, 3.578, 18.974], [9.065, 9.966, 11.516], [4.622, 9.869, 12.241], [8.912, 0.109, 14.87], [3.53, 7.82, 17.225], [8.905, 3.008, 17.52], [6.453, 3.72, 16.134], [4.803, 4.965, 15.333], [2.851, 5.158, 14.893], [8.028, 6.484, 13.222], [3.98, 7.323, 15.584], [0.35, 2.404, 17.166], [8.11, 7.731, 17.058]]}, "structure_after_r2SCAN": {"cell_angstrom": [10.5, 10.5, 30.0], "elements": "Si O O Si Si O O O O Si O O O Si O Si O Si O O O O Si O Si Si Si Si O O Si O O O Si Si Si Si O O O O Si O O O Si O O O O O O O O Si O O O O O O O O O Si O Si O Si O Si O O O Hf O O Hf O Hf Hf Hf O O Hf Hf O Hf O O O Hf O Hf O O O O O Hf Hf O O Hf O Hf O O O O O O Hf Hf O O Hf O O O O O Hf O Hf O O O Hf O Hf O O O Hf Hf O O Hf O O O O O O O O O O Ta O O Ta O Ta O O O Ta O Ta Ta O O Zr O O O Zr O", "tags": "011110101110101011011100011100110011010010000101001111111101111000100001212211212121211222211211112122212211112111122122121122222212211212112121111111111111111111111111111", "positions_angstrom": [[6.169, 8.598, 8.643], [7.105, 9.75, 11.478], [9.966, 3.217, 9.777], [6.943, 7.658, 13.818], [0.234, 2.887, 13.93], [3.147, 6.063, 6.884], [3.628, 5.794, 11.016], [7.966, 6.501, 6.14], [5.4, 8.363, 10.092], [6.258, 7.48, 16.723], [5.855, 7.812, 12.641], [3.481, 0.656, 8.303], [6.204, 7.095, 15.132], [1.668, 5.991, 7.574], [6.349, 5.376, 11.245], [1.436, 3.488, 6.275], [2.042, 9.556, 13.058], [3.262, 0.11, 13.027], [7.749, 8.847, 8.834], [1.702, 2.473, 14.4], [5.006, 1.22, 10.311], [7.587, 9.104, 14.23], [9.06, 3.06, 6.62], [9.16, 4.525, 7.265], [2.323, 1.757, 8.491], [10.273, 3.998, 11.15], [7.808, 5.916, 11.721], [2.089, 6.203, 10.631], [2.502, 4.258, 5.262], [5.231, 5.897, 5.484], [8.858, 7.889, 9.498], [8.929, 4.778, 11.572], [0.892, 1.212, 9.013], [1.892, 6.64, 9.054], [5.649, 8.998, 11.579], [2.834, 1.909, 15.436], [6.396, 6.218, 6.628], [1.098, 8.269, 12.768], [6.425, 4.864, 7.565], [9.197, 1.808, 7.654], [5.234, 8.686, 17.213], [5.918, 7.503, 7.483], [6.14, 3.351, 6.988], [2.119, 2.193, 6.939], [5.834, 2.175, 8.057], [2.909, 2.724, 9.68], [3.899, 4.96, 5.911], [1.7, 7.518, 11.469], [10.445, 3.09, 5.68], [4.702, 3.563, 6.239], [1.009, 7.168, 13.946], [2.978, 1.378, 12.028], [1.045, 4.994, 10.988], [0.073, 2.898, 12.335], [10.073, 9.406, 15.18], [3.846, 2.2, 10.93], [4.584, 3.446, 11.581], [9.027, 0.867, 10.2], [7.493, 2.953, 6.105], [4.946, 5.23, 13.385], [8.186, 7.185, 10.791], [9.934, 8.932, 10.028], [-0.13, 1.379, 18.59], [9.209, 6.753, 8.472], [0.376, 6.528, 6.653], [5.028, 0.92, 8.722], [10.105, 8.843, 12.516], [9.854, 1.72, 9.136], [5.696, 10.062, 8.222], [9.309, 6.097, 7.023], [1.32, 4.409, 7.634], [4.85, 5.023, 11.795], [6.869, 10.817, 22.654], [7.167, 1.315, 15.235], [1.615, 3.081, 24.42], [5.119, 4.452, 22.945], [6.975, 9.487, 18.995], [3.657, 7.107, 18.702], [3.371, 7.036, 24.048], [1.552, 9.456, 20.63], [1.619, 4.451, 22.947], [5.316, 10.61, 18.706], [8.618, 9.703, 22.947], [4.952, 1.702, 20.055], [5.122, 5.891, 24.471], [6.843, 2.801, 20.295], [-0.1, 7.96, 20.362], [6.867, 8.291, 22.463], [-0.129, 7.038, 24.048], [-0.134, 8.29, 22.463], [8.619, 8.332, 24.42], [5.1, 9.462, 20.762], [1.513, 10.561, 18.535], [5.12, 0.641, 24.47], [1.471, 5.421, 18.706], [8.704, 1.694, 20.532], [8.495, 4.201, 20.832], [1.672, 6.895, 20.292], [1.616, 8.331, 24.422], [-0.218, 4.024, 18.942], [1.618, 9.702, 22.949], [6.87, 7.037, 24.047], [3.364, 8.29, 22.464], [0.955, 4.378, 16.874], [-0.131, 1.788, 24.045], [-0.131, 10.815, 22.657], [0.03, 2.681, 20.367], [8.634, 6.889, 20.721], [1.901, 1.672, 19.944], [6.908, 6.665, 18.965], [-0.135, 3.039, 22.461], [10.126, 6.881, 16.166], [1.582, 4.108, 20.818], [8.542, 5.443, 19.279], [6.861, 8.074, 20.43], [8.619, 0.641, 24.471], [3.362, 3.039, 22.461], [5.109, 5.594, 19.151], [-0.13, 5.567, 22.658], [1.62, 0.64, 24.471], [-0.323, 6.576, 18.766], [5.116, 3.082, 24.416], [3.393, 9.763, 18.722], [3.375, 8.242, 20.353], [1.622, 5.889, 24.472], [3.369, 1.788, 24.046], [8.616, 3.082, 24.416], [3.369, 5.566, 22.657], [5.116, 8.332, 24.419], [8.619, 4.453, 22.945], [-0.304, 9.257, 18.703], [6.87, 1.789, 24.044], [3.368, 10.815, 22.657], [7.061, 1.49, 18.671], [1.941, 1.441, 16.824], [5.118, 9.703, 22.946], [3.386, 3.002, 20.355], [6.864, 3.042, 22.46], [5.152, 4.18, 20.814], [8.621, 10.706, 19.091], [8.62, 5.891, 24.471], [8.712, 9.456, 20.813], [6.87, 5.568, 22.655], [5.35, 6.098, 17.092], [2.035, 6.476, 17.028], [8.981, 0.63, 12.974], [1.514, 9.087, 17.055], [9.873, 1.89, 14.965], [-0.098, 4.388, 14.48], [8.727, 10.434, 16.925], [6.721, 2.395, 16.699], [5.078, 6.928, 20.692], [5.159, 1.306, 17.156], [9.694, 8.55, 16.792], [3.824, 3.127, 15.702], [1.002, 5.777, 15.25], [3.353, 4.4, 18.876], [3.469, 0.643, 14.578], [6.78, 4.135, 18.792], [8.96, 9.956, 11.448], [4.549, 9.912, 12.324], [8.624, 0.16, 14.768], [3.194, 8.075, 16.975], [8.546, 2.96, 17.077], [6.243, 3.912, 15.847], [4.564, 5.014, 15.265], [2.636, 5.178, 14.738], [7.914, 6.487, 13.252], [3.586, 7.658, 15.322], [-0.052, 2.687, 16.9], [7.844, 7.876, 16.937]]}, "run_times": ["melt and quench of 2 cells with the learned potential PET-MAD, 64 runs (171 atoms): 2,105 to 7,622 s each on 4 vCPUs (AMD EPYC, Intel Xeon).", "r²SCAN relaxation, 127 runs (171 atoms): 131 to 678 s each on 16 vCPUs (AMD EPYC, Intel Xeon).", "HSE06 single point, 4 runs (171 atoms): 549 to 724 s each on 16 vCPUs (AMD EPYC)."]}